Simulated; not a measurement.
{"formula": "Sr2Ni3PdGe4", "space_group": "P-4m2", "property": "optical response and colour of a metal", "method": {"name": "r²SCAN", "program": "dft", "known_error": "In our tests on 21 metals, its reflectance near 633 nm missed the measured one by 4 percentage points in the median, but by 19 to 28 in copper, TiN and AuAl₂, and in an earlier test by 38 in VN."}, "notes": ["The spectrum is that of independent particles, without local fields or spin–orbit coupling. The free electrons' damping isn't calculated, but taken as 0.1 eV. The transitions between bands are smeared by 0.1 eV, and their lifetimes, which would smooth peaks and dips, are left out.", "A reflectance is a flat surface's at normal incidence, and the colour is that of its mirror reflection in daylight. They and ε are means over polarisations. The film is free-standing and has that mean ε, and the sunlight is AM1.5G. The sphere is far smaller than the wavelength, and a value for a range is a mean over photon energy.", "The lowest plasmon is taken as the first energy at which ε₁ rises through zero with an ε₂ under 2, or under 5 if that zero is sharp. The strongest peak of energy loss can lie far higher. Over 8 eV ε₁ often grazes zero, so the plasmon can be many eV wide, and another zero could have counted. Its energy hasn't been tested against measurement."], "values": {"unscreened_plasma_energy_of_free_electrons_eV": 4.66, "least_unscreened_plasma_energy_over_polarisations_eV": 3.23, "polarisation_of_plasmon_and_onset": "across c", "lowest_plasmon_eV": 14.43, "interband_onset_eV": null, "reflectance_percent": {"450 nm": 42, "550 nm": 53, "633 nm": 61, "650 nm": 62}, "permittivity_at_633_nm": {"ε1": -7.1, "ε2": 10}, "interband_ε2": {"0.5 eV": 71, "0.75 eV": 58, "1 eV": 34, "1.25 eV": 26, "1.5 eV": 15, "2 eV": 9.4, "3 eV": 6.7, "5 eV": 6.8}, "plasmonic_quality_−ε1/ε2_at_633_nm": 0.71, "colour_CIELAB": {"L*": 78, "a*": 1, "b*": 12, "C*": 12}, "sunlight_absorbed_by_an_opaque_piece_percent": 36, "daylight_through_a_10_nm_film_percent": 42, "width_of_hyperbolic_range_eV": 0.0, "absorption_of_a_small_sphere_in_water_um2_per_um3": {"400 to 700 nm": 30, "700 to 1350 nm": 5.2}, "mean_interband_ε2_from_800_to_2500_nm": 40}, "structure": {"cell": {"a": 4.236, "c": 9.935}, "sites": [["Sr", "2g", 0, 0.5, 0.2542], ["Ni", "1a", 0, 0, 0], ["Ni", "2g", 0, 0.5, 0.6198], ["Pd", "1b", 0.5, 0.5, 0], ["Ge", "1c", 0.5, 0.5, 0.5], ["Ge", "1d", 0, 0, 0.5], ["Ge", "2g", 0, 0.5, 0.8703]], "relaxed_in": "r²SCAN", "starting_structure": "a calculated one from the Alexandria database"}, "ground_state": {"method": "r²SCAN", "program": "dft", "energy_above_hull_meV_per_atom": 45, "magnetic_order": "none"}, "notes_on_the_results": {"notes": ["The free electrons' plasma energy is 4.66 eV (5.2 across c and 3.2 along c). The plasmon is given for light polarised across c, where the crystal conducts best. That polarisation's ε₁ first rises through zero at 2.95 eV, but with an ε₂ of 7.4 that is too damped to count as a plasmon. The lowest zero that is sharp, or has little loss, is the plasmon at 14.43 eV.", "Up to 8 eV, the mean ε₂ of the transitions between bands has a local peak of 8.1 at 4.1 eV. For light polarised across c, the ε₂ of the transitions between bands is already over 1 at 0.3 eV, the lowest energy that is looked at, so no onset is given. A clear window, in which it stays under 1 just above the plasmon, is looked for only where the plasmon lies under 5 eV.", "At 633 nm, depending on the polarisation, it reflects 59% across c and 66% along c, a contrast of 7 points.", "Between 0.5 and 5 eV, a small sphere of it in water absorbs with its most prominent peak at 3.52 eV, where its cross-section for each volume is 42 μm² per μm³ and ε is 0.94 + 5.0i for the polarisation that absorbs most. By 5 eV that cross-section has risen further, to 65. The sphere's plasmon needs ε₁ near −3.5 and a small ε₂.", "From 4.11 eV to 5.17 eV, ε₁ is negative for one polarisation and positive for another, and that is the widest of several such stretches. But to count as hyperbolic it has to be larger in size than ε₂ in both, and no such range is 0.05 eV wide. Within that stretch it comes nearest at 4.86 eV, where ε is −0.44 + 7.0i across c and 0.49 + 7.8i along c."]}, "run_times": {"this_property": ["r²SCAN single point with independent-particle optics (10 atoms, 300 k-points, 75-point k-mesh for the optics, 161 bands, k·p interpolation between the k-points): 2.1 min on 4 vCPUs (AMD EPYC)."]}}